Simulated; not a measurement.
{"material": "amorphous SiO₂/largely crystalline HfO₂ with an oxide layer of 50% Cs and 50% Hg", "family": "dipole layers between amorphous silica and largely crystalline hafnia", "design": {"dopant": "Hg", "codopant": "Cs", "share": 50}, "added_cations_1e14_per_cm2": {"Cs": 3.63, "Hg": 3.63}, "method": "Learned potentials made this structure. NEP89 quenched the two films, and PET-MAD relaxed them, and then, with every mass set to 25 u, melted the middle of the stack at 5000 K, held it at 3200 K for 4.5 ps, cooled it to 1400 K in 9 ps and then to 100 K, and relaxed it. r²SCAN at 500 eV (PAW, Γ point, dipole correction) then relaxed it for up to 12 steps, towards 0.12 eV/Å. Atoms tagged 0 stayed where the potentials put them, and those tagged 2 moved as one body. The undoped stacks' and crystalline oxides' values were calculated beforehand in the DFT code, with the same PAW files. A threshold shift is the vacuum step of a blank, which is the same stack with a layer of HfO₂, less this stack's.", "check_against_measurements": "This method missed its check: for six elements, differences between mean shifts were 0.32 V off, where 0.25 was allowed and predicting no change gives 0.44. That supports a large change's direction, and not its size. The other quantities are unchecked. No measured shift was compared for Cs. No measured shift was compared for Hg.", "limits": "There is no silicon channel, gate metal or fixed charge, and the layer was put at the interface by hand. The potentials have no explicit long-range electrostatics. PET-MAD's energies favour large dipoles more than r²SCAN's do, so it probably exaggerates differences between layers. The slab's free faces can set its gap. The melt's height is fixed by an assumed volume for each oxide, which the added thickness mostly repeats.", "note": "This is one small glass. Its step scatters from glass to glass by 0.6 to 1.2 V, depending on the layer, so only the mean of many is a prediction. A state's shares are as the DFT code divides it among the atoms, and another division would give other shares.", "zero_of_the_shifts": "The blank only adds HfO₂ to HfO₂, which should shift nothing, yet its vacuum step lies 0.26 ± 0.05 V from that of the stack with no layer, for an unknown cause. So the zero of these shifts is unsure by about that much, and those from the blank were mostly more negative than the measured ones.", "threshold_shift_of_all_cells_V": {"mean": -1.656, "standard_error": 0.107, "cells": 99, "mean_from_the_stack_with_no_layer": -1.392}, "r2SCAN": {"vacuum_step_hafnia_less_silica_eV": 0.965, "slab_gap_eV": 2.147, "highest_filled_state_shares": {"O": 0.85, "Si": 0.0, "Hf": 0.04, "Hg": 0.11, "Cs": 0.0}, "lowest_empty_state_shares": {"O": 0.49, "Si": 0.01, "Hf": 0.03, "Hg": 0.44, "Cs": 0.02}, "threshold_shift_V": -2.806, "largest_force_left_eV_per_angstrom": 0.088, "dopants": {"Cs": {"effective_coordination_number": 5.65, "oxygen_bond_angstrom": 3.117, "share_of_its_oxygens_on_Si": 0.64, "share_of_its_oxygens_on_Hf": 0.48}, "Hg": {"effective_coordination_number": 2.58, "oxygen_bond_angstrom": 2.096, "share_of_its_oxygens_on_Si": 0.2, "share_of_its_oxygens_on_Hf": 0.8}}, "Si_O_Si_bridges": 45, "oxygens_on_one_Si": 6, "O_O_bonds": 0}, "structure_from_the_learned_potentials": {"cell_angstrom": [10.5, 10.5, 30.0], "elements": "O Si O Si O O Si Si O Si O Si O O O O Si O O O O Si Si O O O Si O O O O O Si O O O O Si O O O O Si O O Si Si Si O O O Si O O Si O O O O O O Si Si O O O O O Si Si Si Si O Hf O O Hf O O O Hf Hf O O O Hf O Hf O Hf O O Hf O O O O Hf O O O O O Hf Hf O O Hf Hf O O Hf Hf O Hf O O Hf O O O O O O O O Hf O Hf O Hf O O O O O O Hf O O O Hf Hf Hf Hg O Hg Cs O Cs Cs Hg O O O O Cs Hg", "tags": "00111000011111000101011110011001010101110110101111110011011000000000001111222222211212111121222212111111212122222222212111122221112212121111211111111111111111", "positions_angstrom": [[10.264, 2.8, 5.495], [2.263, 7.018, 7.039], [3.987, 7.307, 10.836], [4.281, 9.58, 14.22], [4.45, 8.272, 13.193], [3.798, 2.827, 8.284], [10.419, 5.594, 7.535], [8.931, 3.667, 6.004], [3.517, 6.931, 6.036], [5.109, 8.052, 11.736], [5.658, 1.721, 10.121], [4.09, 2.212, 9.756], [7.955, 4.728, 12.185], [3.63, 0.609, 9.845], [2.628, 7.058, 8.62], [5.298, 7.05, 7.86], [6.586, 6.3, 8.452], [5.6, 10.436, 14.004], [7.691, 7.498, 8.517], [8.813, 6.685, 10.735], [1.378, 5.684, 6.856], [10.236, 1.946, 11.096], [1.741, 0.53, 14.726], [9.189, 2.264, 9.894], [0.345, 0.423, 10.975], [4.754, 1.205, 6.343], [3.985, 2.627, 6.68], [5.553, 9.43, 10.907], [0.89, 3.09, 11.009], [5.816, 10.239, 8.313], [1.142, 0.468, 6.125], [2.843, 10.287, 13.767], [9.658, 3.0, 8.565], [2.56, 0.977, 16.058], [2.437, 2.69, 6.131], [2.25, 4.157, 12.946], [10.167, 6.987, 8.311], [7.436, 5.98, 11.254], [3.479, 3.284, 10.809], [0.09, 2.272, 17.472], [7.506, 3.908, 5.217], [1.499, 8.361, 10.626], [5.237, 0.115, 9.826], [3.308, 9.922, 7.435], [9.244, 2.23, 12.364], [5.055, 7.336, 6.273], [0.56, 9.584, 10.014], [9.067, 7.542, 9.363], [6.556, 5.589, 9.935], [7.828, 3.26, 14.35], [9.535, 8.992, 9.899], [2.143, 4.084, 11.325], [1.452, 8.335, 6.531], [1.031, 9.946, 8.532], [2.499, 7.095, 10.22], [1.239, 1.888, 13.899], [5.306, 8.948, 6.049], [2.003, 5.6, 10.733], [9.029, 10.075, 18.829], [5.923, 6.235, 5.407], [10.247, 4.506, 8.717], [1.723, 9.815, 7.11], [6.281, 4.722, 5.978], [6.855, 5.044, 7.468], [4.933, 3.802, 6.05], [8.547, 2.899, 7.386], [9.44, 5.187, 6.313], [0.447, 2.175, 7.98], [0.943, 2.064, 6.41], [4.836, 10.209, 7.008], [1.224, 3.518, 14.073], [8.806, 3.632, 13.126], [3.943, 10.314, 21.134], [2.03, 2.672, 17.232], [0.667, 6.429, 24.719], [0.662, 8.871, 24.781], [9.417, 2.483, 24.358], [2.413, 6.478, 22.761], [4.163, 6.428, 24.718], [2.414, 1.231, 22.777], [2.413, 7.724, 24.35], [3.47, 4.342, 19.518], [6.342, 6.543, 18.48], [9.413, 9.203, 22.968], [4.054, 9.115, 15.784], [5.916, 2.483, 24.358], [5.724, 1.148, 19.797], [5.805, 9.637, 20.453], [1.747, 3.888, 15.529], [2.678, 7.79, 20.237], [5.911, 6.482, 22.76], [0.737, 10.294, 21.187], [0.666, 5.066, 23.242], [2.414, 3.949, 22.961], [7.665, 8.871, 24.783], [0.664, 3.628, 24.777], [2.723, 8.977, 18.626], [9.414, 7.727, 24.351], [1.56, 3.981, 18.742], [2.945, 6.265, 19.103], [4.699, 7.901, 20.691], [5.612, 9.389, 18.444], [7.577, 0.083, 21.214], [9.529, 6.668, 20.642], [4.164, 10.318, 23.259], [2.847, 1.174, 18.551], [9.417, 6.479, 22.764], [10.13, 3.541, 19.273], [7.665, 10.319, 23.261], [5.916, 3.954, 22.964], [7.666, 1.186, 24.736], [2.415, 2.481, 24.359], [0.664, 10.318, 23.259], [9.418, 3.949, 22.959], [7.668, 5.065, 23.24], [0.668, 1.184, 24.735], [4.162, 8.869, 24.779], [9.481, 0.596, 20.53], [4.166, 1.183, 24.734], [5.786, 3.917, 19.649], [4.337, 5.275, 21.155], [7.935, 8.623, 16.351], [8.427, 2.434, 20.193], [5.915, 9.207, 22.971], [7.668, 3.628, 24.773], [5.915, 1.235, 22.777], [5.914, 7.725, 24.35], [0.452, 10.138, 15.144], [7.614, 8.045, 18.309], [9.223, 7.056, 18.707], [4.164, 5.065, 23.242], [2.413, 9.204, 22.968], [7.695, 5.37, 21.147], [9.415, 1.23, 22.778], [10.47, 4.945, 20.704], [7.662, 6.431, 24.714], [0.483, 1.953, 20.175], [2.379, 1.116, 20.581], [3.811, 3.747, 17.596], [8.899, 4.43, 17.961], [4.164, 3.626, 24.775], [6.545, 2.447, 20.876], [3.865, 10.184, 17.546], [6.009, 6.266, 20.472], [6.79, 10.287, 16.194], [7.314, 8.07, 20.399], [5.881, 2.712, 17.884], [8.542, 9.544, 13.197], [5.343, 1.19, 16.605], [0.86, 6.652, 16.944], [4.692, 6.222, 16.201], [10.082, 10.378, 17.062], [3.311, 2.791, 20.733], [0.736, 7.613, 20.678], [10.245, 4.18, 13.703], [6.465, 7.108, 11.981], [4.927, 2.642, 13.846], [8.403, 3.746, 16.23]]}, "structure_after_r2SCAN": {"cell_angstrom": [10.5, 10.5, 30.0], "elements": "O Si O Si O O Si Si O Si O Si O O O O Si O O O O Si Si O O O Si O O O O O Si O O O O Si O O O O Si O O Si Si Si O O O Si O O Si O O O O O O Si Si O O O O O Si Si Si Si O Hf O O Hf O O O Hf Hf O O O Hf O Hf O Hf O O Hf O O O O Hf O O O O O Hf Hf O O Hf Hf O O Hf Hf O Hf O O Hf O O O O O O O O Hf O Hf O Hf O O O O O O Hf O O O Hf Hf Hf Hg O Hg Cs O Cs Cs Hg O O O O Cs Hg", "tags": "00111000011111000101011110011001010101110110101111110011011000000000001111222222211212111121222212111111212122222222212111122221112212121111211111111111111111", "positions_angstrom": [[10.264, 2.8, 5.495], [2.263, 7.018, 7.039], [3.944, 7.412, 10.916], [4.4, 10.072, 14.097], [4.53, 8.63, 13.196], [3.798, 2.827, 8.284], [10.419, 5.594, 7.535], [8.931, 3.667, 6.004], [3.517, 6.931, 6.036], [5.109, 8.18, 11.765], [5.701, 1.765, 10.061], [4.127, 2.242, 9.76], [7.875, 4.772, 12.192], [3.665, 0.643, 9.861], [2.628, 7.058, 8.62], [5.298, 7.05, 7.86], [6.586, 6.3, 8.452], [5.688, 10.912, 13.728], [7.691, 7.498, 8.517], [8.778, 6.708, 10.733], [1.378, 5.684, 6.856], [10.278, 1.996, 11.094], [1.881, 0.971, 14.674], [9.21, 2.261, 9.888], [0.351, 0.454, 10.967], [4.754, 1.205, 6.343], [3.985, 2.627, 6.68], [5.624, 9.464, 10.849], [0.954, 3.105, 10.917], [5.816, 10.239, 8.313], [1.142, 0.468, 6.125], [2.941, 10.742, 13.65], [9.658, 3.0, 8.565], [2.714, 1.605, 15.913], [2.437, 2.69, 6.131], [2.295, 4.38, 12.806], [10.167, 6.987, 8.311], [7.389, 6.03, 11.271], [3.533, 3.356, 10.763], [0.158, 2.944, 17.211], [7.506, 3.908, 5.217], [1.481, 8.388, 10.616], [5.273, 0.161, 9.821], [3.308, 9.922, 7.435], [9.3, 2.341, 12.342], [5.055, 7.336, 6.273], [0.546, 9.612, 10.019], [9.064, 7.556, 9.368], [6.527, 5.622, 9.937], [8.008, 3.316, 14.4], [9.529, 9.013, 9.873], [2.17, 4.145, 11.226], [1.452, 8.335, 6.531], [1.031, 9.946, 8.532], [2.502, 7.146, 10.222], [1.216, 2.244, 13.842], [5.306, 8.948, 6.049], [1.993, 5.636, 10.602], [9.102, 10.909, 18.715], [5.923, 6.235, 5.407], [10.247, 4.506, 8.717], [1.723, 9.815, 7.11], [6.281, 4.722, 5.978], [6.855, 5.044, 7.468], [4.933, 3.802, 6.05], [8.547, 2.899, 7.386], [9.44, 5.187, 6.313], [0.447, 2.175, 7.98], [0.943, 2.064, 6.41], [4.836, 10.209, 7.008], [1.24, 3.871, 13.958], [8.847, 3.739, 13.106], [4.098, 11.281, 20.958], [2.106, 3.382, 17.1], [0.784, 7.399, 24.523], [0.779, 9.841, 24.584], [9.534, 3.453, 24.162], [2.53, 7.448, 22.564], [4.28, 7.398, 24.521], [2.531, 2.201, 22.58], [2.53, 8.694, 24.153], [3.584, 5.214, 19.278], [6.445, 7.461, 18.311], [9.531, 10.173, 22.771], [4.227, 9.741, 15.689], [6.033, 3.453, 24.162], [5.839, 2.088, 19.612], [5.932, 10.567, 20.291], [1.779, 4.432, 15.329], [2.805, 8.548, 20.125], [6.028, 7.452, 22.563], [0.844, 11.241, 20.993], [0.783, 6.036, 23.046], [2.531, 4.919, 22.765], [7.782, 9.841, 24.586], [0.782, 4.598, 24.581], [2.882, 9.802, 18.546], [9.531, 8.697, 24.154], [1.635, 4.813, 18.461], [2.962, 7.099, 18.883], [4.826, 8.832, 20.499], [5.776, 10.291, 18.286], [7.687, 1.046, 21.02], [9.625, 7.648, 20.458], [4.281, 11.288, 23.062], [2.99, 1.964, 18.384], [9.534, 7.449, 22.567], [10.243, 4.5, 19.157], [7.783, 11.289, 23.064], [6.033, 4.924, 22.767], [7.783, 2.156, 24.539], [2.532, 3.451, 24.162], [0.781, 11.288, 23.063], [9.535, 4.919, 22.763], [7.785, 6.035, 23.044], [0.785, 2.154, 24.539], [4.28, 9.839, 24.582], [9.593, 1.532, 20.343], [4.283, 2.153, 24.538], [5.866, 4.817, 19.456], [4.399, 6.234, 20.926], [8.053, 9.484, 16.177], [8.548, 3.368, 19.982], [6.033, 10.177, 22.775], [7.785, 4.598, 24.577], [6.032, 2.205, 22.58], [6.031, 8.695, 24.153], [0.698, 10.494, 15.184], [7.736, 8.945, 18.158], [9.34, 7.924, 18.499], [4.281, 6.035, 23.046], [2.53, 10.174, 22.771], [7.816, 6.291, 20.948], [9.532, 2.2, 22.581], [10.59, 5.91, 20.514], [7.78, 7.401, 24.517], [0.598, 2.852, 19.909], [2.492, 1.992, 20.408], [3.897, 4.519, 17.371], [9.127, 5.279, 17.689], [4.281, 4.596, 24.578], [6.672, 3.366, 20.698], [3.985, 10.939, 17.401], [6.12, 7.181, 20.298], [6.917, 11.143, 16.044], [7.466, 8.973, 20.238], [5.983, 3.554, 17.688], [8.587, 9.804, 13.309], [5.454, 1.996, 16.4], [1.012, 7.443, 16.709], [4.984, 6.877, 15.983], [10.271, 11.051, 17.005], [3.318, 3.726, 20.497], [0.84, 8.553, 20.499], [10.26, 4.462, 13.494], [6.406, 7.15, 11.997], [5.034, 3.177, 13.777], [8.654, 4.144, 16.173]]}, "run_times": ["melt and quench of 2 cells with the learned potential PET-MAD, 64 runs (158 atoms): 2,548 to 8,130 s each on 4 vCPUs (AMD EPYC, Intel Xeon).", "r²SCAN relaxation, 119 runs (158 atoms): 164 to 1,508 s each on 16 vCPUs (AMD EPYC, Intel Xeon).", "HSE06 single point, 3 runs (158 atoms): 474 to 675 s each on 16 vCPUs (AMD EPYC)."]}